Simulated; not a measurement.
{"formula": "K2MgThTe4", "space_group": "P2/m", "property": "spin–orbit splittings at the band edges", "method": {"name": "r²SCAN with spin–orbit coupling", "program": "dft", "known_error": "In our tests on 11 semiconductors with no atom heavier than tellurium, r²SCAN's split-off energies were typically 5% under the measured ones (in Carrier and Wei, arXiv:cond-mat/0403409), while its gaps are usually too narrow, and its spin splittings have had only one test against measurement (Sakano et al., arXiv:1205.3005)."}, "notes": ["The bands, and so the gap, were made self-consistent with spin–orbit coupling, with no atom moved.", "The crystal has an inversion, which with time reversal keeps every level twofold, so no band's spins are split.", "The remaining notes are on the crystal's structure and ground state.", "The gap in r²SCAN+rVV10 is typically 20 to 30% too narrow, by our tests.", "With spin–orbit coupling a gap in r²SCAN+rVV10 is usually too narrow, so it needn't be nearer the real one than the gap without."], "caution": "Some of these results are doubtful; see the notes after them.", "structure": {"cell": {"a": 7.689, "b": 4.51, "c": 8.531, "beta": 108.16}, "sites": [["K", "1a", 0, 0, 0], ["K", "1e", 0.5, 0.5, 0], ["Mg", "1f", 0, 0.5, 0.5], ["Th", "1g", 0.5, 0, 0.5], ["Te", "2m", 0.2261, 0, 0.7027], ["Te", "2n", 0.2565, 0.5, 0.2831]], "relaxed_in": "r²SCAN+rVV10", "starting_structure": "a calculated one from the Alexandria database"}, "values": {"r²SCAN_gap_without_the_coupling_eV": 1.59, "r²SCAN_gap_with_the_coupling_eV": 1.42, "valence_top_at": "Γ", "conduction_bottom_at": "Γ", "valence_spin_splitting_meV": 0, "valence_spin_splitting_coefficient_α_eV_Å": 0, "conduction_spin_splitting_meV": 0, "conduction_spin_splitting_coefficient_α_eV_Å": 0}, "ground_state": {"method": "r²SCAN+rVV10", "program": "dft", "energy_above_hull_meV_per_atom": 31, "magnetic_order": "none"}, "notes_on_the_results": {"notes": ["Without the coupling, the valence edge at Γ has three levels within 334 meV. With it, the second pair of levels there lies 228 meV lower than the first, and the third 485 meV lower. The closest fit to one threefold level has a split-off energy of 290 meV. That doesn't count as a value, since levels so far apart may be unrelated, and fit by chance.", "Without the coupling, the conduction edge isn't a threefold level that lies clear of the other bands, so it gets no split-off energy."]}, "run_times": {"this_property": ["r²SCAN single point, 2 runs (8 atoms): 7 s (36 k-points) and 14 s (140 k-points) on 4 vCPUs (Intel Xeon).", "r²SCAN single point with band energies (8 atoms, 36 k-points, bands at 96 k-points): 10 s on 16 vCPUs (Intel Xeon).", "r²SCAN single point with band energies, 2 runs (8 atoms, 36 k-points): 7 s (bands at 8 k-points) and 8 s (bands at 16 k-points) on 4 vCPUs (Intel Xeon).", "r²SCAN+SOC single point with band energies (8 atoms, 36 k-points, with a search for the band edges over many further k-points): 10 s on 16 vCPUs (AMD EPYC).", "Together these used 7.7 vCPU-minutes."]}}